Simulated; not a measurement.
{"formula": "Cs2HgSn3Se8", "space_group": "P2_12_12_1", "property": "relaxed structure and ground state", "method": {"name": "PBEsol", "program": "VASP 6.6.1", "in_general": "The crystal is relaxed with density functional theory in VASP, a plane-wave PAW code, using PBEsol, a GGA functional, with spin. DFT starts from a learned potential's guess (PET-MAD or PET-OMat) where that lies near the starting structure, and from the starting structure too where the guess goes far. A few collinear magnetic orders are tried wherever a moment survives, and the relaxation keeps the starting symmetry unless such an order lowers it. All this is at 0 K, for perfectly ordered crystals, without zero-point energy, spin–orbit coupling, a Hubbard U or long-range dispersion forces. VASP gives the energies, forces and stresses, and our own optimiser moves the atoms and the cell, with the stress corrected for the finite cutoff."}, "structure": {"cell": {"a": 7.951, "b": 12.536, "c": 18.5}, "sites": [["Cs", "4a", 0.2337, 0.1895, 0.1607], ["Cs", "4a", 0.2475, 0.1186, 0.5481], ["Hg", "4a", 0.0174, 0.9978, 0.3463], ["Sn", "4a", 0.0105, 0.4796, 0.6532], ["Sn", "4a", 0.2311, 0.422, 0.9837], ["Sn", "4a", 0.2397, 0.4416, 0.3236], ["Se", "4a", 0.0062, 0.1206, 0.9497], ["Se", "4a", 0.0146, 0.111, 0.7386], ["Se", "4a", 0.0303, 0.8743, 0.2278], ["Se", "4a", 0.038, 0.8642, 0.4579], ["Se", "4a", 0.2335, 0.6358, 0.1622], ["Se", "4a", 0.2326, 0.624, 0.9557], ["Se", "4a", 0.2384, 0.8568, 0.8524], ["Se", "4a", 0.2456, 0.6432, 0.3521]], "relaxed_in": "PBEsol", "starting_structure": "a measured one from the Crystallography Open Database", "before_relaxation": {"space_group": "P2_12_12_1", "cell": {"a": 7.92, "b": 12.666, "c": 18.538}, "sites": [["Cs", "4a", 0.2402, 0.1832, 0.1584], ["Cs", "4a", 0.2488, 0.1242, 0.5498], ["Hg", "4a", 0.0189, 0.9973, 0.3472], ["Sn", "4a", 0.01, 0.4798, 0.6531], ["Sn", "4a", 0.2326, 0.4255, 0.9847], ["Sn", "4a", 0.2382, 0.4464, 0.3223], ["Se", "4a", 0.0059, 0.1164, 0.9496], ["Se", "4a", 0.0127, 0.1059, 0.7381], ["Se", "4a", 0.027, 0.8781, 0.2291], ["Se", "4a", 0.0354, 0.8682, 0.4592], ["Se", "4a", 0.2345, 0.6315, 0.1593], ["Se", "4a", 0.2362, 0.6218, 0.9526], ["Se", "4a", 0.2376, 0.8602, 0.8518], ["Se", "4a", 0.2431, 0.6429, 0.3557]]}}, "values": {"volume_Å3_per_atom": 32.93, "density_g_per_cm3": 5.24, "formation_energy_eV_per_atom": -0.582, "band_gap_eV": 0.93, "least_direct_gap_eV": 0.93, "magnetic_order": "none"}, "measured": ["Measured at an unlisted temperature: a = 7.920 Å, b = 12.666 Å and c = 18.538 Å (Morris et al., Chemistry of Materials, 2013; COD 4001815). The relaxed volume is 0.8% smaller. In the measured cell, the relaxed fractional coordinates put every atom within 0.11 Å of its measured place."], "notes_on_the_results": {"notes": ["Relaxed Cs₂HgSn₃Se₈: space group P2_12_12_1, 56 atoms in the primitive cell, 32.93 Å³ per atom, 5.24 g/cm³", "Neighbours: Cs1 has 11 Se at 3.60 to 4.50 Å, 1 Hg at 4.35 Å, 2 Sn at 4.37 and 4.38 Å and 1 Cs at 4.39 Å [1 more Se at 5.00 Å]. Cs2 has 9 Se at 3.64 to 4.13 Å. Hg has 4 Se at 2.65 to 2.68 Å [HgSe₄ tetrahedron, angles 96 to 120°]. Sn1, Sn2 and Sn3 have 4 Se at 2.49 to 2.60 Å [SnSe₄ tetrahedron, angles 97 to 119°]. Se1 and Se6 have 2 Sn at 2.57 to 2.60 Å (83 to 100° apart) and 3 Cs at 3.65 to 4.39 Å. Se2 has 2 Sn at 2.56 and 2.60 Å (97° apart) and 3 Cs (1 at 3.84, 1 at 3.98 and 1 at 4.50 Å). Se3 has 1 Sn at 2.49 Å, 1 Hg at 2.68 Å (Sn–Se–Hg 95°) and 3 Cs (1 at 3.74, 1 at 3.77 and 1 at 4.45 Å). Se4 has 1 Sn at 2.50 Å, 1 Hg at 2.66 Å (Sn–Se–Hg 96°) and 3 Cs (1 at 3.78, 1 at 3.97 and 1 at 4.22 Å). Se5 has 1 Sn at 2.50 Å, 1 Hg at 2.65 Å (Sn–Se–Hg 103°) and 1 Cs at 3.74 Å. Se7 has 1 Sn at 2.51 Å, 1 Hg at 2.67 Å (Sn–Se–Hg 99°) and 2 Cs at 3.60 and 3.64 Å. Se8 has 2 Sn at 2.57 and 2.58 Å (83° apart) and 2 Cs at 3.86 and 4.19 Å. The shortest Sn–Sn distance is 3.43 Å and Hg–Sn 3.81 Å.", "Formation energy: −0.582 eV per atom, from bcc Cs (space group Im-3m), solid Hg (space group R-3m), white Sn (space group I4_1/amd; PBEsol puts this form 30 meV per atom lower than grey Sn) and trigonal Se (space group P3_121).", "Magnetism: no moments survive from a start with parallel spins.", "Band gap (PBEsol): 0.93 eV, direct, at Γ."]}, "run_times": {"this_calculation": ["The learned potential PET-MAD, first guess at the structure, which DFT may not use (56 atoms): 12 s on 4 vCPUs (AMD EPYC).", "VASP, PBEsol single point, 3 runs (56 atoms): from 16 min (4 k-points, spin-polarised, light settings) to 22 min (12 k-points) on 32 vCPUs (AMD EPYC), summing to 61 min.", "The learned potential PET-OMat, finite-difference Hessian to precondition DFT's relaxation, 2 runs (56 atoms): 16 to 19 s each on 4 vCPUs (AMD EPYC).", "VASP, PBEsol relaxation, 2 runs (56 atoms): 32 min (6 k-points, 3 steps) and 42 min (4 k-points, 6 steps) on 32 vCPUs.", "VASP, PBEsol single point with band energies (56 atoms, 12 k-points, bands at 43 k-points): 81 min on 32 vCPUs (AMD EPYC).", "Together these used 116 vCPU-hours."]}}